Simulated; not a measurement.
{"formula": "Ba2ScUO6", "space_group": "Fm-3m", "property": "relaxed structure and formation energy", "method": {"name": "r²SCAN+U (U = 1 eV on uranium)", "program": "dft", "known_error": "On oxides and halides of Ce and uranium in our tests, it missed measured formation enthalpies by 0.04 eV per atom on average."}, "notes": ["A learned potential took the relaxation's first steps, and DFT finished it. No distortion of lower symmetry was looked for, except any that an order of spins or orbitals brings, so the crystal may be unstable against one.", "The values with spin–orbit coupling rest on a further run, with no atom moved and the spins started along c. All the others leave it out.", "The hull is built from a list of measured and predicted phases of these elements, in the same method. Most of those were relaxed by a learned potential and then loosely by DFT, which in a few left the potential's cell as it was.", "The energies of the metals with a U, and of O₂, F₂ and Cl₂, each have a shift that is fitted to measured formation enthalpies.", "Our list of phases has no other structure of this formula, so none was compared.", "The relaxed crystal is itself among the listed phases, one from the Materials Project.", "The moments on uranium are the spins alone, without the orbital moment, which opposes the spin and is usually as large or larger. The real moments on uranium, and their order, may be quite different, or they may vanish.", "Uranium has no stable isotope, so this crystal is radioactive.", "Its gap is called direct or indirect in the zone of the magnetic cell, which is twice as large as the crystal's primitive cell and folds its bands.", "The formation energy isn't corrected for spin–orbit coupling.", "In our tests on UO₂, CeO₂ and CeF₃, the gap in r²SCAN+U was about 1 to 3 eV too narrow (against the measured gaps in Chen and Kaltsoyannis, J. Phys. Chem. C 126, 11426, 2022; Lukens et al., Chemical Science, 2023; and Itoh et al., Journal of Luminescence, 2009).", "With spin–orbit coupling a gap in r²SCAN+U is usually too narrow, so it needn't be nearer the real one than the gap without.", "r²SCAN+U can choose the wrong magnetic order, or give one to a crystal that really has none."], "caution": "Some of these results are doubtful; see the notes after them.", "structure": {"cell": {"a": 8.514}, "sites": [["Ba", "8c", 0.25, 0.25, 0.25], ["Sc", "4a", 0, 0, 0], ["U", "4b", 0.5, 0.5, 0.5], ["O", "24e", 0.2478, 0, 0]], "relaxed_in": "r²SCAN+U (U = 1 eV on uranium)", "before_relaxation": {"source": "a calculated one from the Materials Project", "space_group": "Fm-3m", "cell": {"a": 8.525}, "sites": [["Ba", "8c", 0.25, 0.25, 0.25], ["Sc", "4a", 0, 0, 0], ["U", "4b", 0.5, 0.5, 0.5], ["O", "24e", 0.2484, 0, 0]]}}, "values": {"formation_energy_eV_per_atom": -3.612, "energy_above_hull_meV_per_atom": 0, "band_gap_eV": 2.8, "gap_is_direct": false, "least_direct_gap_eV": 2.81, "density_g_per_cm3": 7.04, "volume_Å3_per_atom": 15.43, "magnetic_order": "antiferromagnetic", "kind_of_order_is_decided_in_this_method": false, "net_moment_μB_per_formula_unit": 0.0, "band_gap_with_spin_orbit_eV": 2.55, "dimensions_of_bonding": 3, "is_polar": false, "nearest_neighbours_Å": {"Sc–O": 2.11, "U–O": 2.15, "Ba–O": 3.01}, "neighbours": {"Ba": "12 O at 3.01 Å [BaO₁₂ cuboctahedron]", "Sc": "6 O at 2.11 Å [ScO₆ octahedron]", "U": "6 O at 2.15 Å [UO₆ octahedron]", "O": "1 Sc at 2.11 Å, 1 U at 2.15 Å and 4 Ba at 3.01 Å"}, "shortest_distances_of_other_pairs_Å": {"Ba–Sc": 3.69, "Ba–U": 3.69}, "lowest_mixture_of_other_formulas": [{"formula": "Ba3Sc2UO9", "space_group": "P-3m1", "share_of_atoms": 0.75, "formation_energy_eV_per_atom": -3.565, "structure_is_from": "Alexandria"}, {"formula": "BaUO3", "space_group": "Pnma", "share_of_atoms": 0.25, "formation_energy_eV_per_atom": -3.439, "structure_is_from": "the Materials Project"}], "energy_above_that_mixture_meV_per_atom": -78}, "notes_on_the_results": {"notes": ["One compound that might be among its lowest competing phases, Ba₁₇U₁₁O₄₂ (from the Materials Project, space group P-1, with 70 atoms in its primitive cell), went uncalculated, so the energy above the hull may be too low.", "The lowest orders that were compared lie within 1 meV per magnetic atom of each other, so in this method the crystal would order only below about 10 K, if at all, unless other pairs of spins couple more strongly.", "Through its 12 O, Ba shares faces with 6 Ba, 4 Sc and 4 U, and corners with 12 Ba. Through its 6 O, Sc shares faces with 8 Ba, and corners with 6 U. Through its 6 O, U shares faces with 8 Ba, and corners with 6 Sc.", "The formation energy is relative to bcc Ba, hcp Sc (ferromagnetic in r²SCAN, unlike the real metal; the moments lower that metal by about 40 meV per Sc atom), uranium's fitted energy and O₂'s fitted energy.", "The magnetic order is undecided, since the lowest states are too close to rank with confidence.", "The gap depends on the order: in r²SCAN+U and on the same k-points, another state, with a net moment of 1.0 μB per formula unit, has a gap that is 0.05 eV narrower.", "Occupations of the f shells' natural orbitals, out of 1 for each spin, with U = 1 eV on uranium: U, majority 1.00, 0.23 × 3, 0.09 × 3 and minority 0.18 × 3, 0.08 × 3, 0.00. These 5f orbitals are found without spin–orbit coupling, which would mix them, so the real states are combinations of them.", "The electrons with a U may settle in several states, and this is the lowest that a search found in this cell."]}, "run_times": {"relaxation_and_ground_state": ["r²SCAN+U single point, 9 runs: from 5 s (10 atoms, 4×4×4 k-mesh, light settings) to 35 s (20 atoms, 32 k-points, spin-polarised, light settings) on 4 vCPUs, summing to 2.5 min.", "r²SCAN+U single point (20 atoms, 108 k-points, spin-polarised): 17 s on 16 vCPUs (AMD EPYC).", "r²SCAN+U search for the lowest filling of the orbitals, 2 runs (16 k-points, spin-polarised, light settings): 14 s (20 atoms) and 24 s (10 atoms) on 4 vCPUs (AMD EPYC).", "r²SCAN+U relaxation (10 atoms, 4×4×4 k-mesh, spin-polarised, 4 steps): 29 s on 4 vCPUs (AMD EPYC).", "r²SCAN+U single point with band energies, 2 runs (20 atoms, 108 k-points, spin-polarised): 22 s (bands at 28 k-points) and 27 s (bands at 40 k-points) on 16 vCPUs (AMD EPYC).", "r²SCAN+U single point with band energies (20 atoms, 25 k-points, bands at 10 k-points, spin-polarised): 35 s on 4 vCPUs (AMD EPYC).", "r²SCAN+U+SOC single point with band energies, 2 runs (20 atoms, 25 k-points): 65 s (bands at 10 k-points) and 11 min (with a search for the band edges over many further k-points) on 16 vCPUs (AMD EPYC).", "Together these used 3.8 vCPU-hours."]}}